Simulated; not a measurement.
{"formula": "ScWMoO6", "space_group": "P-31c", "property": "lattice thermal conductivity", "of": {"temperature_K": 600}, "method": {"name": "the phonons' Boltzmann equation with three-phonon, four-phonon and isotope scattering but none by spins, and wave-like tunnelling between branches, on forces from r²SCAN+U", "program": "The DFT code, phono3py 4.13 and FourPhonon 1.3, with our own scripts for the force constants", "known_error": "In our test of r²SCAN near 300 K on 44 crystals that are bonded in three dimensions, it lay typically 13% above single crystals' measured values and 50% above polycrystals', and one in ten was off by a factor of 2. None of those was a metal or a magnet, or held hydrogen."}, "notes": ["The crystal is taken as perfectly ordered, and any mixing of its elements on one kind of site, as in a solid solution, would usually lower the conductivity, and greatly if their masses differ widely.", "The conductivity is a mean over directions, for the perfect lattice as it is at 0 K, whether or not that survives to this temperature.", "The force constants were fitted to the forces in 78 randomly displaced supercells, with Born charges found by perturbation theory with PBEsol+U, on the crystal as relaxed in that, with a U of 4.38 eV on Mo and 6.2 eV on W.", "The forces are those of the antiferromagnetic state that was calculated, at 0 K. Heat that the spins carry is left out, and so is their scattering of phonons. That scattering would lower the lattice's part, above all where the spins are disordered. In our test at 300 K, MnF₂, MnO and MnTe, and NiO and Fe₂O₃ with a U, came out at 0.7 to 1.4 times their measured conductivities, but Cr₂O₃ at 3.4 times.", "The strongest bonds set the cubic forces' share, which says little of a loosely held atom.", "The carriers' medians are weighted by the heat that each mode carries, and that of the free path needn't be the product of the other two. These medians follow whichever modes still carry the heat, so more scattering can raise them.", "Branches are counted from the lowest at each wavevector.", "The phonons' mesh has 405 wavevectors, and a listed mode's share of the heat is that of all its equivalent wavevectors together. The modes nearest Γ also stand for the longer waves that the mesh misses, so their shares, and those of the lowest frequencies, depend on the mesh.", "Tunnelling between branches is in the conductivity, and is left out of the shares of the heat and of the medians.", "The heat capacity and the diffusivity too are the vibrations' alone.", "Wavevectors q are in the reciprocal axes of the conventional cell.", "The values leave out spin–orbit coupling.", "The remaining notes are on the crystal's structure and ground state.", "The gap in r²SCAN+U may be too narrow, but a U on Mo or W can also open a gap in a crystal that is really a metal.", "r²SCAN+U can choose the wrong magnetic order, or give one to a crystal that really has none."], "structure": {"cell": {"a": 5.215, "c": 8.903}, "sites": [["Sc", "2c", "1/3", "2/3", 0.25], ["W", "2d", "2/3", "1/3", 0.25], ["Mo", "2b", 0, 0, 0], ["O", "12i", 0.0261, 0.3575, 0.6319]], "relaxed_in": "r²SCAN+U (U = 3 eV on W and 2.7 eV on Mo)", "starting_structure": "a calculated one from the Alexandria database"}, "values": {"conductivity_W_per_m_K": 5.2, "conductivity_by_axis_W_per_m_K": {"a": 5.4, "b": 5.4, "c": 5.0}, "isotopically_pure_conductivity_W_per_m_K": 5.3, "conductivity_in_100_nm_grains_W_per_m_K": 3.5, "conductivity_by_axis_within_one_100_nm_grain_W_per_m_K": {"a": 3.6, "b": 3.6, "c": 3.3}, "frequency_below_which_heat_is_carried_in_100_nm_grains_cm-1": {"50%": 74, "90%": 227}, "percent_of_heat_by_the_lowest_three_branches_in_100_nm_grains": 64, "lattice_thermal_diffusivity_mm2_per_s": 1.6, "isochoric_heat_capacity_MJ_per_m3_K": 3.27, "heat_carriers": {"median_free_path_nm": 47, "median_speed_km_per_s": 3.3, "median_lifetime_ps": 13, "percent_of_heat_capacity_that_carries_half_the_heat": 0.45}, "frequency_below_which_heat_is_carried_cm-1": {"50%": 59, "90%": 183}, "percent_of_heat_by_frequency_cm-1": {"0 to 50": 35, "50 to 100": 44, "100 to 150": 10, "150 to 200": 4, "200 to 250": 3, "250 to 300": 1, "over 300": 4}, "percent_of_heat_by_branch": {"1": 33, "2": 23, "3": 21, "4": 3, "5": 2, "6": 3, "7 to 54": 16}, "modes_that_carry_the_most_heat": [{"branch": 1, "at": "q = (1/9, 0, 1/5)", "equivalent_wavevectors": 12, "frequency_cm-1": 36, "speed_km_per_s": 3.3, "lifetime_ps": 48, "percent_of_heat": 10.1}, {"branch": 3, "at": "q = (1/9, 0, 0)", "equivalent_wavevectors": 6, "frequency_cm-1": 59, "speed_km_per_s": 7.0, "lifetime_ps": 14, "percent_of_heat": 7.7}, {"branch": 1, "at": "q = (1/9, 0, 0)", "equivalent_wavevectors": 6, "frequency_cm-1": 29, "speed_km_per_s": 3.4, "lifetime_ps": 48, "percent_of_heat": 6.1}, {"branch": 3, "at": "q = (1/9, 0, 1/5)", "equivalent_wavevectors": 12, "frequency_cm-1": 74, "speed_km_per_s": 6.1, "lifetime_ps": 7.8, "percent_of_heat": 5.6}, {"branch": 2, "at": "q = (1/9, 0, 1/5)", "equivalent_wavevectors": 12, "frequency_cm-1": 43, "speed_km_per_s": 3.9, "lifetime_ps": 19, "percent_of_heat": 5.4}, {"branch": 2, "at": "q = (1/9, 0, 0)", "equivalent_wavevectors": 6, "frequency_cm-1": 36, "speed_km_per_s": 4.2, "lifetime_ps": 25, "percent_of_heat": 5.0}, {"branch": 3, "at": "q = (0, 0, 1/5)", "equivalent_wavevectors": 2, "frequency_cm-1": 41, "speed_km_per_s": 5.3, "lifetime_ps": 36, "percent_of_heat": 3.9}, {"branch": 1, "at": "q = (1/9, 0, 2/5)", "equivalent_wavevectors": 12, "frequency_cm-1": 55, "speed_km_per_s": 3.2, "lifetime_ps": 19, "percent_of_heat": 3.0}], "heat_capacity_weighted_anharmonic_linewidth_percent_of_frequency": 3.6, "cubic_forces_at_classical_thermal_displacements_percent_of_harmonic": 20, "four_phonon_percent_of_heat_carrying_phonons_scattering": 7, "tunnelling_percent_of_conductivity": 11}, "ground_state": {"method": "r²SCAN+U", "program": "dft", "energy_above_hull_meV_per_atom": 51, "magnetic_order": "antiferromagnetic"}, "notes_on_the_results": {"notes": ["The conductivity would be 7% higher without four-phonon scattering, and unchanged in the relaxation-time approximation.", "Our own correction for the longest sound waves, which phono3py's mesh samples poorly, gives 17% of the conductivity.", "The grains' walls are taken to scatter every phonon. The conductivity in grains includes 0.58 W/(m K) of tunnelling, which was calculated again with the walls' scattering added to the modes' widths. The values by axis within one grain include tunnelling.", "Tunnelling isn't calculated again for the mean values without four-phonon scattering and with one isotope of each element, but is held at 0.59 W/(m K).", "By the fitted force constants, the lowest optical mode at Γ is 80 cm⁻¹, moving the atoms mostly along c, with 61% of its kinetic energy on W and 35% on Sc; and the lowest mode of the waves that double the cell, at A, is 74 cm⁻¹, moving the atoms mostly perpendicular to c, with 48% of its kinetic energy on W, 21% on O, 20% on Mo and 11% on Sc. A mode can be low because its atoms are heavy, so these shares needn't show which atom is held most loosely.", "A separate calculation of its harmonic spectrum, by frozen waves, found no imaginary mode at its own wavevectors."]}, "run_times": {"this_property": ["Drawing of randomly displaced supercells: 3 s on 4 vCPUs (AMD EPYC).", "r²SCAN+U single point, 82 runs (spin-polarised): from 10 s (54 atoms, 6 k-points) to 58 s (90 atoms, 2×2×2 k-mesh) on 16 vCPUs (AMD EPYC), summing to 36 min.", "PBEsol+U single point (18 atoms, 48 k-points, spin-polarised): 10 s on 4 vCPUs (AMD EPYC).", "PBEsol+U single point (18 atoms, 245 k-points, spin-polarised): 12 s on 16 vCPUs (AMD EPYC).", "PBEsol+U relaxation (18 atoms, 48 k-points, spin-polarised, 7 steps): 10 s on 16 vCPUs (AMD EPYC).", "PBEsol+U single point with band energies, 4 runs (18 atoms, 245 k-points, spin-polarised): from 18 s (bands at 74 k-points) to 19 s (bands at 14 k-points) on 16 vCPUs (AMD EPYC), summing to 75 s.", "PBEsol+U DFPT permittivity and Born charges with their ground state (18 atoms, 75 k-points, further k-points of its own for the field's response, spin-polarised): 31 s on 16 vCPUs (AMD EPYC).", "phono3py and FourPhonon, phonon Boltzmann transport with three-phonon scattering and randomly sampled four-phonon processes, after a fit of force constants to given forces (18 atoms, 405 three-phonon q-points): 4.5 min on 16 vCPUs (AMD EPYC).", "Together these used 11 vCPU-hours."]}}